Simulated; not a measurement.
{"formula": "CaBi3O7", "space_group": "Pnma", "property": "plasma frequency and Fermi velocity", "method": {"name": "r²SCAN", "program": "The DFT code and BoltzTraP2 26.3.1", "known_error": "In our tests on 28 metals, its plasma frequencies missed the measured ones by 13% in the median and were mostly too high, most of all in the magnets Fe and FeSn, at 1.7 and 2.6 times the measured."}, "notes": ["BoltzTraP2 interpolated the bands from 400 irreducible k-points. The sums over the Fermi surface are at 300 K, without spin–orbit coupling. The plasma frequency is Drude's, unscreened. All electrons are taken to have one mean free path λ, which isn't calculated. Correlations that make electrons heavier are left out."], "caution": "The crystal's structure or ground state is in some doubt; see the notes after the results.", "structure": {"cell": {"a": 10.975, "b": 10.996, "c": 5.638}, "sites": [["Ca", "4c", 0.1526, 0.25, 0.2], ["Bi", "4c", 0.36, 0.25, 0.7037], ["Bi", "8d", 0.1288, 0.0125, 0.6631], ["O", "4c", 0.0429, 0.25, 0.8201], ["O", "8d", 0.0431, 0.0832, 0.3418], ["O", "8d", 0.2107, 0.6244, 0.9642], ["O", "8d", 0.2138, 0.6281, 0.4552]], "relaxed_in": "r²SCAN", "starting_structure": "a calculated one from the Alexandria database"}, "values": {"plasma_frequency_eV": 1.51, "rms_fermi_velocity_1e5_m_per_s": 2.32, "resistivity_times_mean_free_path_1e-16_ohm_m2": 52.1, "lowest_plasma_frequency_eV": 0.26, "highest_plasma_frequency_eV": 2.22, "resistivity_times_mean_free_path_along_best_axis_1e-16_ohm_m2": 24.4, "resistivity_times_mean_free_path_along_worst_axis_1e-16_ohm_m2": null}, "ground_state": {"method": "r²SCAN", "program": "dft", "energy_above_hull_meV_per_atom": 112, "magnetic_order": "none"}, "notes_on_the_results": {"notes": ["The plasma frequency is 2.22 eV along b, 1.37 along c and 0.26 along a, with a root mean square of 1.51. On their own k-mesh, these sums have 0.25 states per eV and atom at the Fermi level.", "The resistivity times λ is 24.4 × 10⁻¹⁶ Ω m² along b, 63.4 along c and 1200 along a, with a harmonic mean of 52.1. A product of over 999 isn't given as a value, since it is only rough, and the k-mesh's noise can make it far too low.", "The remaining notes are on the crystal's structure and ground state.", "The ground state's Fermi level lies about 0.4 eV below a gap of about 0.4 eV, with 4 holes between them for every 44 atoms.", "By the formula's charges, its Bi has a partly filled s shell, so in the real crystal those ions may split into two valences and open a gap. In our tests BaBiO₃, SrBiO₃ and BiO₂ were metals with one Bi site, but had gaps in lower forms with two."]}, "run_times": {"this_property": ["r²SCAN single point with band energies, 7 runs (44 atoms, 72 k-points): from 30 s (bands at 28 k-points) to 3.6 min (bands at 320 k-points) on 16 vCPUs (AMD EPYC), summing to 13 min.", "BoltzTraP2, band interpolation and Boltzmann transport, 4 runs (44 atoms, 8 bands): from 2 s (28 irreducible k-points) to 4 s (400 irreducible k-points) on 4 vCPUs (AMD EPYC), summing to 10 s.", "Together these used 3.5 vCPU-hours."]}}